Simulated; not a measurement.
{"formula": "Cu2Fe3P6TeO24", "space_group": "P1", "property": "magnetic ground state among collinear orders", "method": {"name": "r²SCAN+U (U = 2.5 eV on Fe)", "program": "dft", "known_error": "On oxides and halides with a U in our tests, it told rightly whether a magnet has a net moment or is an antiferromagnet in 158 of 184, missed measured ordered moments by 0.3 μB on average, and gave an order to 10 of 11 that really have none. Its competing phases and elements may have used any of our builds. Put on one zero, their energies agreed within 0.13 meV per atom in nine of ten, but about one magnetic run in fifty ended in another state."}, "notes": ["The moments are spins alone, and a site's is that within a sphere whose radius is about 0.4 of its atom's shortest bond.", "A label such as Cu2 counts that element's sites, in the structure's order.", "The values with spin–orbit coupling rest on a further run, with no atom moved and the spins started along c. All the others leave it out.", "The polarisation is averaged over about 0.1 eV.", "r²SCAN binds monovalent Cu in oxides too weakly against divalent Cu and the metal, by about 0.1 eV for each Cu atom in our test against measurement. So it makes Cu₂O unstable against CuO and Cu, though the real one is stable."], "caution": "Some of these results are doubtful; see the notes after them.", "structure": {"cell": {"a": 8.408, "b": 8.493, "c": 8.551, "alpha": 61.98, "beta": 61.55, "gamma": 60.44}, "sites": [["Cu", "1a", 0, 0, 0], ["Cu", "1a", 0.4197, 0.7042, 0.6348], ["Fe", "1a", 0.1263, 0.1558, 0.5616], ["Fe", "1a", 0.3249, 0.3536, 0.9442], ["Fe", "1a", 0.8346, 0.8674, 0.4311], ["P", "1a", 0.0109, 0.7659, 0.7668], ["P", "1a", 0.2235, 0.5454, 0.249], ["P", "1a", 0.4475, 0.0393, 0.7476], ["P", "1a", 0.52, 0.9595, 0.2549], ["P", "1a", 0.7421, 0.4639, 0.7484], ["P", "1a", 0.9462, 0.2508, 0.2295], ["Te", "1a", 0.6327, 0.6373, 0.0686], ["O", "1a", 0.0037, 0.188, 0.3976], ["O", "1a", 0.0462, 0.9197, 0.78], ["O", "1a", 0.0943, 0.3006, 0.0427], ["O", "1a", 0.0938, 0.7421, 0.2707], ["O", "1a", 0.1937, 0.3814, 0.4273], ["O", "1a", 0.201, 0.5951, 0.748], ["O", "1a", 0.2082, 0.5316, 0.0876], ["O", "1a", 0.24, 0.0814, 0.7676], ["O", "1a", 0.3713, 0.9475, 0.4555], ["O", "1a", 0.4402, 0.5236, 0.2052], ["O", "1a", 0.4533, 0.1555, 0.128], ["O", "1a", 0.467, 0.1719, 0.8019], ["O", "1a", 0.4974, 0.8036, 0.2178], ["O", "1a", 0.4994, 0.8246, 0.8913], ["O", "1a", 0.5352, 0.4748, 0.8026], ["O", "1a", 0.583, 0.0269, 0.555], ["O", "1a", 0.7262, 0.8963, 0.2447], ["O", "1a", 0.7566, 0.4375, 0.2507], ["O", "1a", 0.7684, 0.4754, 0.9139], ["O", "1a", 0.7676, 0.6314, 0.5755], ["O", "1a", 0.8493, 0.7194, 0.9605], ["O", "1a", 0.884, 0.2705, 0.735], ["O", "1a", 0.8946, 0.1026, 0.2246], ["O", "1a", 0.9363, 0.8322, 0.6106]], "relaxed_in": "r²SCAN+U (U = 2.5 eV on Fe)", "starting_structure": "a calculated one from the Materials Project"}, "values": {"magnetic_order": "ferrimagnetic", "kind_of_order_is_decided_in_this_method": false, "net_moment_μB_per_formula_unit": 4.0, "magnetisation_T": 0.1, "site_moments_μB": {"Cu2": -0.38, "Cu1": -0.39, "Fe2": -4.0, "Fe1": 4.01, "Fe3": 4.04, "O8": 0.05, "O22": 0.07, "O2": 0.03, "O7": -0.06, "O3": -0.08, "O11": -0.07, "O5": 0.1, "O1": 0.07, "O9": 0.03, "O16": 0.07, "O20": 0.04, "O24": 0.07, "O23": 0.04, "O17": 0.04, "O4": 0.06, "O6": -0.07, "O12": -0.06, "O15": -0.05}, "spin_polarisation_at_fermi_level_percent": 100, "whole_band_gap_of_the_insulating_spin_eV": 1.67, "with_spin_orbit": {"sizes_of_spin_moments_μB": {"Cu": 0.38, "Fe": 4.02}, "net_spin_moment_μB_per_formula_unit": 4.0}, "without_it_on_the_same_k_points": {"sizes_of_spin_moments_μB": {"Cu": 0.39, "Fe": 4.02}, "net_spin_moment_μB_per_formula_unit": 4.0}, "list_of_orders": [{"order": "the ground state's order (spins opposed in none of the Cu2–Fe2 pairs at 3.07 Å, all of the Cu1–Fe3 pairs at 3.09 Å, all of the Cu1–Fe1 pairs at 3.14 Å and all of the Cu2–Fe1 pairs at 3.33 Å)", "energy_meV_per_magnetic_atom": -6.0}, {"order": "spins opposed in all of the Cu2–Fe2 pairs at 3.07 Å, none of the Cu1–Fe3 pairs at 3.09 Å, none of the Cu1–Fe1 pairs at 3.14 Å and none of the Cu2–Fe1 pairs at 3.33 Å", "energy_meV_per_magnetic_atom": -5.5}, {"order": "spins opposed in none of the Cu2–Fe2 pairs at 3.07 Å, none of the Cu1–Fe3 pairs at 3.09 Å, all of the Cu1–Fe1 pairs at 3.14 Å and none of the Cu2–Fe1 pairs at 3.33 Å", "energy_meV_per_magnetic_atom": -4.6}, {"order": "parallel spins", "energy_meV_per_magnetic_atom": 0}, {"order": "Cu opposed to Fe (spins opposed in all of the Cu2–Fe2 pairs at 3.07 Å, all of the Cu1–Fe3 pairs at 3.09 Å, all of the Cu1–Fe1 pairs at 3.14 Å and all of the Cu2–Fe1 pairs at 3.33 Å)", "energy_meV_per_magnetic_atom": 0.6}]}, "ground_state": {"method": "r²SCAN+U", "program": "dft", "energy_above_hull_meV_per_atom": 63}, "notes_on_the_results": {"notes": ["By their coarse meshes of k-points, the list's energies can be several meV off.", "The crystal's relaxation moved far from the starting structure.", "The crystal's relaxation began in space group R3 with 36 atoms in the primitive cell, and didn't keep that symmetry.", "The magnetic order is undecided, since the lowest states are too close to rank with confidence. One of them has a net moment of 5.0 μB per formula unit, and the values are for another. Spins are parallel out to 3.07 Å, and opposed in all of the Cu1–Fe3 pairs at 3.09 Å and in all of the Cu1–Fe1 pairs at 3.14 Å.", "This is the lowest state found from 53 collinear starts. The list's distances and energies, per Cu or Fe atom, are from rougher runs with fewer k-points, on one structure close to the final one. With the two compared states relaxed and with the full k-points, this state lies 5.9 meV per Cu or Fe atom below parallel spins. The list leaves out further states, from −4.1 up.", "The starting structure's symmetry leaves electrons in a partly filled degenerate level, so strains that split it were tried too, and led to this state. Parallel spins weren't found with the same distortion, so the small difference between the two may hold more than a coupling of the spins.", "The electrons with a U may settle in several states, and this is the lowest that a search found in this cell.", "The ground state's Fermi level lies less than 0.1 eV above a gap of about 0.7 eV, with 1 electron between them for every 36 atoms, and less than 0.1 eV below a gap of about 0.6 eV, with 1 hole between them for every 36 atoms. It is a half-metal, with its gap in the minority spin.", "The crystal comes out as a metal with its U, which suits insulators: a U favours moments, and an order of charges or orbitals that would open a gap can be missed."]}}